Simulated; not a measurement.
{"formula": "VMn2Zn", "space_group": "P4/mmm", "property": "magnetic ground state among collinear orders", "method": {"name": "r²SCAN", "program": "dft", "known_error": "On metals of V to Ni other than oxides and halides in our tests, it told rightly whether a magnet has a net moment or is an antiferromagnet in 82 of 96, made strong magnets' net moments 14% too large on average, and gave moments to 13 of 22 that have no magnetic order. Its competing phases and elements may have used any of our builds. Put on one zero, their energies agreed within 0.13 meV per atom in nine of ten, but about one magnetic run in fifty ended in another state."}, "notes": ["The moments are spins alone, and a site's is that within a sphere whose radius is about 0.4 of its atom's shortest bond.", "Moments that are too large can reverse the polarisation's sign, as they do in iron.", "In our tests r²SCAN made most magnetic metals' net moments too large, a few by over half. A weak moment can be several times too large, and even a large one may not be real.", "r²SCAN's large moments on Mn made several metals' volumes over 5% too large in our tests."], "caution": "Some of these results are doubtful; see the notes after them.", "values": {"magnetic_order": "ferrimagnetic", "kind_of_order_is_decided_in_this_method": true, "net_moment_μB_per_formula_unit": 3.74, "magnetisation_T": 0.79, "site_moments_μB": {"V": -2.25, "Mn": 3.29, "Zn": -0.07}, "spin_polarisation_at_fermi_level_percent": -28, "list_of_orders": [{"order": "the ground state's order (spins opposed in all of the Mn–V pairs at 2.61 Å, none of the Mn–Mn pairs at 2.99 Å and none of the V–V pairs at 3.08 Å)", "energy_meV_per_magnetic_atom": 0}, {"order": "spins opposed in 3/4 of the Mn–V pairs at 2.61 Å, half of the Mn–Mn pairs at 2.99 Å and none of the V–V pairs at 3.08 Å", "energy_meV_per_magnetic_atom": 229}, {"order": "spins opposed in half of the Mn–V pairs at 2.61 Å, half of the Mn–Mn pairs at 2.99 Å and all of the V–V pairs at 3.08 Å (1.7 μB on V)", "energy_meV_per_magnetic_atom": 355}]}, "structure": {"cell": {"a": 4.22, "c": 3.085}, "sites": [["V", "1a", 0, 0, 0], ["Mn", "2e", 0, 0.5, 0.5], ["Zn", "1c", 0.5, 0.5, 0]], "relaxed_in": "r²SCAN", "starting_structure": "a calculated one from the Alexandria database"}, "ground_state": {"method": "r²SCAN", "program": "dft", "energy_above_hull_meV_per_atom": 90}, "notes_on_the_results": {"notes": ["By their coarse meshes of k-points, the list's energies can be several meV off.", "The polarisation is averaged over about 0.1 eV, and is negative since it favours the minority spin.", "The crystal lies 90 meV per atom above another structure of this formula, one from our own calculations in space group P4/mmm too but with its atoms arranged differently.", "Spins are opposed in all of the Mn–V pairs at 2.61 Å and in none of the Mn–Mn pairs at 2.98 Å.", "This is the lowest state found from nine collinear starts. The list's distances and energies, per V or Mn atom, are from rougher runs with fewer k-points, on the structure relaxed from parallel spins. Some spins of a parallel start turned over by themselves, so there is no relaxed parallel state to compare with. The list leaves out further states, from +357 up."]}}